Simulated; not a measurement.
{"material": "amorphous Zr₉₃Ta₇ oxide", "family": "amorphous high-κ oxides", "design": {"base": "Zr", "second": "Ta", "second_percent": 7, "third": null, "third_percent": 0, "fourth": null, "fourth_percent": 0, "nitrogen": 0}, "nominal_atomic_percent": {"O": 67.05, "Ta": 2.31, "Zr": 30.64}, "method": "One cell of this glass, which learned potentials quenched from the melt and DFT then relaxed. One cell's values scatter about the glass's. Springs kept the hot anions from pairing. So fast a quench leaves more disorder than a real glass has, and the composition may really crystallise or unmix. VASP then calculated the cells in r²SCAN+rVV10 at one k-point, without spin. A cell counts as relaxed if no force is over 0.15 eV/Å. A learned potential proposes how the ions follow a strain or a field, and directions in which it slides are pinned. That can leave one cell's modulus a fifth too high. The moduli are Voigt's averages, an upper bound. Neighbours are counted within 1.32 times the cation's usual distance to its three nearest anions, and their means are over the cations. The mean bond length averages each kind of bond's median. The formation energy is from the elements' crystals and molecules, whose runs had their own cutoff and k-meshes, with no correction. The electrons' responses are plain r²SCAN's. The spectrum is of independent electrons on a finer mesh, with the empty bands raised by HSE06's shift. Tauc's line is fitted where α is 30,000 to 200,000 per cm, and no gap is given where it ends well below the cells' lowest transitions. The index is at 633 nm, from ε∞ in a finite field, with that spectrum's dispersion.", "check_against_measurements": {"summary": "Against measurements on dense films and bulk glasses of oxides and oxynitrides, this method's mean error, and its root-mean-square error in a change, were: density 1% low and 5% (45 cases); Young's modulus 18% low and 21% (29 cases); index 1% high and 3% (34 cases); dielectric constant κ 3% low and 37% (76 cases); Tauc gap 13% low and 23% (31 cases, and 1 with no value). Over amorphous materials of all sorts, they were 1% high and 2% for 50 bond lengths, and 1% high and 13% for 53 coordination numbers. No formation energy or thermal conductivity was compared.", "properties": {"density": {"bar": "met", "least_change_taken_as_resolved": "12%"}, "Young's modulus": {"bar": "missed, with an error in a change of 21% (23% among films), against a bar of 11% and 64% for predicting no change", "least_change_taken_as_resolved": "26%"}, "refractive index": {"bar": "missed, with an error in a change of 4.1% among films, against a bar of 3.5% and 19% for predicting no change", "least_change_taken_as_resolved": "7%"}, "dielectric constant κ": {"bar": "missed, with an error in a change of 37% (45% among films), against a bar of 15% and 90% for predicting no change", "least_change_taken_as_resolved": "57%"}, "Tauc gap": {"bar": "missed, with an error in a change of 23%, against a bar of 9% and 39% for predicting no change", "least_change_taken_as_resolved": "26%"}, "mean bond length": {"bar": "missed, with an error in a change of 2.7% among films, against a bar of 2% and 22% for predicting no change", "least_change_taken_as_resolved": "4%"}, "mean coordination number": {"bar": "missed, with an error in a change of 13% (15% among films), against a bar of 10% and 69% for predicting no change", "least_change_taken_as_resolved": "17%"}}}, "known_limit": "In the comparison with measurements, five of nine films with much La or Zr had a calculated κ of 1.6 to 1.8 times the measured one, though two of LaLuO₃ had a third too little. So a rise in κ that comes from adding either may not be real.", "atoms_in_the_cell": {"O": 68, "Ta": 4, "Zr": 29}, "density_g_per_cm3": 6.199, "youngs_modulus_gpa": 148.372, "mean_coordination": 6.818, "mean_bond_length_angstrom": 2.131, "formation_energy_ev_per_atom": -3.591, "bulk_modulus_gpa": 146.356, "shear_modulus_gpa": 55.735, "failures": [], "structure_from_the_learned_potential": {"cubic_cell_side_angstrom": 10.651, "positions_angstrom": {"O": [[1.729, 4.215, 8.434], [2.774, 9.054, 7.759], [1.888, 3.141, 2.677], [8.392, 10.616, 0.082], [2.375, 9.546, 2.521], [10.208, 4.895, 7.627], [3.938, 5.081, 7.85], [10.024, 7.433, 8.273], [2.089, 7.218, 9.985], [4.358, 8.82, 4.585], [6.808, 5.995, 1.342], [8.007, 1.736, 7.698], [4.551, 0.578, 3.037], [0.093, 6.698, 5.638], [2.026, 8.657, 5.364], [5.162, 6.359, 9.682], [3.047, 0.81, 7.673], [7.628, 5.054, 9.834], [7.816, 7.816, 10.503], [8.472, 8.05, 5.792], [7.732, 2.568, 10.463], [3.826, 7.914, 1.174], [9.352, 9.845, 3.211], [0.096, 4.259, 4.691], [5.209, 10.173, 7.187], [5.398, 3.711, 9.54], [1.988, 0.58, 4.991], [2.864, 1.9, 9.936], [4.247, 4.492, 0.997], [5.572, 2.201, 1.255], [9.693, 2.655, 2.829], [4.787, 7.541, 6.886], [4.865, 8.776, 9.3], [7.123, 2.21, 5.011], [1.806, 6.612, 7.533], [0.588, 0.738, 2.948], [8.42, 5.332, 4.801], [2.178, 3.147, 5.858], [7.121, 10.234, 5.485], [5.583, 9.994, 0.754], [4.714, 6.218, 3.27], [5.499, 5.246, 5.691], [7.453, 0.925, 2.302], [6.305, 8.404, 2.515], [5.496, 3.08, 7.208], [2.933, 5.58, 5.092], [5.623, 0.913, 9.302], [6.996, 3.899, 2.961], [8.522, 7.208, 3.082], [2.598, 10.048, 10.284], [9.382, 5.143, 2.009], [8.205, 9.665, 8.074], [9.895, 1.899, 5.508], [0.105, 1.975, 0.534], [10.257, 7.195, 0.182], [10.438, 9.809, 5.864], [7.844, 4.345, 7.316], [0.188, 10.024, 8.455], [10.427, 1.921, 8.47], [7.194, 6.831, 7.751], [0.518, 7.965, 2.799], [1.281, 5.581, 2.541], [6.389, 7.41, 4.909], [0.151, 9.893, 0.43], [1.8, 4.621, 0.224], [9.93, 4.627, 10.284], [4.657, 1.504, 5.404], [4.369, 3.519, 3.754]], "Ta": [[8.662, 6.104, 0.459], [4.433, 6.859, 5.122], [6.661, 0.868, 0.345], [3.982, 10.543, 9.014]], "Zr": [[1.667, 8.451, 0.992], [6.249, 1.278, 6.733], [5.709, 7.841, 0.359], [1.073, 0.872, 9.817], [6.267, 4.027, 0.634], [0.768, 9.662, 3.967], [3.318, 3.81, 9.695], [6.004, 5.06, 8.059], [0.73, 5.797, 9.305], [9.582, 0.545, 7.127], [5.783, 2.021, 3.412], [10.34, 6.295, 3.638], [3.191, 4.807, 2.633], [6.771, 8.639, 6.884], [1.003, 2.241, 4.309], [4.17, 3.595, 5.798], [3.4, 10.233, 5.953], [8.84, 6.223, 6.729], [4.405, 9.381, 2.609], [8.691, 3.318, 4.454], [9.355, 8.981, 9.7], [8.842, 3.335, 8.786], [7.722, 8.964, 3.944], [1.269, 4.908, 6.386], [6.862, 5.965, 3.462], [0.853, 8.443, 7.036], [0.342, 3.863, 1.45], [3.623, 7.208, 8.553], [9.505, 0.725, 1.839]]}}, "structure_relaxed_by_dft": {"cubic_cell_side_angstrom": 10.609, "positions_angstrom": {"O": [[1.81, 4.16, 8.438], [2.795, 9.001, 7.755], [1.854, 3.125, 2.689], [8.331, 10.515, 0.104], [2.313, 9.441, 2.504], [10.215, 4.802, 7.639], [4.026, 5.091, 7.708], [10.012, 7.353, 8.252], [2.1, 7.168, 9.903], [4.385, 9.116, 4.45], [6.726, 6.028, 1.438], [8.048, 1.711, 7.649], [4.285, 0.815, 2.893], [0.098, 6.627, 5.652], [2.274, 8.374, 5.32], [5.085, 6.241, 9.724], [3.08, 0.801, 7.858], [7.565, 5.055, 9.885], [7.784, 7.776, 10.478], [8.39, 7.938, 5.753], [7.756, 2.54, 10.427], [3.782, 7.932, 1.1], [9.35, 9.802, 3.219], [0.059, 4.17, 4.711], [5.218, 10.122, 7.174], [5.381, 3.629, 9.556], [1.909, 0.502, 5.096], [2.867, 1.912, 10.12], [4.237, 4.476, 1.056], [5.6, 2.209, 1.253], [9.622, 2.594, 2.77], [4.702, 7.544, 6.742], [4.994, 8.628, 9.157], [7.075, 2.233, 5.003], [1.835, 6.51, 7.514], [0.642, 0.707, 2.93], [8.354, 5.296, 4.826], [2.246, 3.131, 5.808], [7.219, 10.251, 5.527], [5.3, 10.114, 0.504], [4.538, 6.387, 3.203], [5.48, 5.368, 5.404], [7.361, 0.793, 2.318], [6.226, 8.631, 2.346], [5.56, 3.146, 7.133], [2.874, 5.584, 5.044], [5.75, 0.958, 9.14], [6.95, 3.869, 2.944], [8.364, 7.2, 3.1], [2.626, 9.946, 10.267], [9.311, 5.107, 2.061], [8.209, 9.58, 8.031], [9.846, 1.774, 5.415], [0.087, 1.955, 0.467], [10.243, 7.162, 0.221], [10.471, 9.589, 5.828], [7.87, 4.316, 7.356], [0.225, 9.921, 8.396], [10.455, 1.843, 8.36], [7.13, 6.788, 7.748], [0.448, 7.901, 2.807], [1.201, 5.553, 2.579], [6.222, 7.607, 4.806], [0.165, 9.855, 0.411], [1.792, 4.624, 0.283], [9.873, 4.615, 10.288], [4.636, 1.479, 5.408], [4.364, 3.564, 3.723]], "Ta": [[8.606, 6.106, 0.537], [4.153, 7.139, 4.971], [6.671, 0.93, 0.288], [4.124, 10.404, 9.091]], "Zr": [[1.62, 8.355, 0.951], [6.253, 1.281, 6.746], [5.664, 7.795, 0.394], [1.17, 0.833, 9.734], [6.234, 4.066, 0.71], [0.781, 9.581, 3.94], [3.331, 3.763, 9.753], [6.051, 4.978, 8.138], [0.749, 5.725, 9.3], [9.551, 0.437, 7.034], [5.724, 2.023, 3.402], [10.21, 6.279, 3.667], [3.112, 4.823, 2.66], [6.711, 8.553, 6.803], [1.033, 2.2, 4.322], [4.229, 3.737, 5.766], [3.433, 10.251, 6.0], [8.821, 6.19, 6.755], [4.309, 9.581, 2.439], [8.652, 3.28, 4.415], [9.321, 8.936, 9.651], [8.933, 3.25, 8.743], [7.608, 9.019, 3.836], [1.281, 4.838, 6.363], [6.685, 5.915, 3.624], [0.919, 8.321, 7.035], [0.301, 3.81, 1.458], [3.656, 7.106, 8.48], [9.498, 0.686, 1.817]]}}, "run_times": ["melt and quench on the learned potential PET-MAD-S 1.6 (with VASP's single points, to correct its pressure), 6 runs (97 to 101 atoms): 5,037 to 8,434 s each on 4 vCPUs (AMD EPYC).", "r²SCAN+rVV10 relaxation in VASP, 6 runs (97 to 101 atoms): 297 to 1,126 s each on 16 vCPUs (AMD EPYC, Intel Xeon).", "r²SCAN response to a field in VASP, 4 runs (97 to 100 atoms): 1,077 to 2,203 s each on 16 vCPUs (AMD EPYC, Intel Xeon).", "r²SCAN+rVV10 force constants in VASP, 4 runs (97 to 100 atoms): 565 to 849 s each on 16 vCPUs (AMD EPYC).", "r²SCAN+rVV10 elastic constants in VASP, 6 runs (97 to 101 atoms): 706 to 1,399 s each on 16 vCPUs (AMD EPYC, Intel Xeon).", "HSE06 levels in VASP, 4 runs (97 to 100 atoms): 235 to 419 s each on 16 vCPUs (AMD EPYC).", "r²SCAN optical spectrum in VASP, 4 runs (97 to 100 atoms): 890 to 1,074 s each on 16 vCPUs (AMD EPYC, Intel Xeon)."]}